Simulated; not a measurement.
{"formula": "Na2Cd3O4", "space_group": "C2/m", "property": "relaxed structure and formation energy", "method": {"name": "r²SCAN", "program": "dft", "known_error": "On oxides and halides in our tests, it missed measured formation enthalpies by 0.07 eV per atom and volumes by 1% on average. Its competing phases and elements may have used any of our builds. Put on one zero, their energies agreed within 0.13 meV per atom in nine of ten, but about one magnetic run in fifty ended in another state."}, "notes": ["A learned potential took the relaxation's first steps, and DFT finished it. No distortion of lower symmetry was looked for, except any that an order of spins or orbitals brings, so the crystal may be unstable against one.", "The hull is built from a list of measured and predicted phases of these elements, in the same method. Most of those were relaxed by a learned potential and then loosely by DFT, which in a few left the potential's cell as it was.", "A label such as Cd1 counts that element's sites, in the structure's order.", "The formation energy is relative to bcc Na, hcp Cd and O₂ molecules.", "Our list of phases has no other structure of this formula, so none was compared.", "The gap of an oxide of Zn, Cd, In or tetravalent Sn in r²SCAN is often half the real one."], "caution": "Some of these results are doubtful; see the notes after them.", "structure": {"cell": {"a": 11.142, "b": 3.317, "c": 8.317, "beta": 122.06}, "sites": [["Na", "4i", 0.3741, 0, 0.6176], ["Cd", "2a", 0, 0, 0], ["Cd", "4i", 0.2008, 0, 0.8116], ["O", "4i", 0.2228, 0, 0.2934], ["O", "4i", 0.4086, 0, 0.1136]], "relaxed_in": "r²SCAN", "before_relaxation": {"source": "a calculated one from the Alexandria database", "space_group": "C2/m", "cell": {"a": 11.354, "b": 3.37, "c": 8.445, "beta": 122.07}, "sites": [["Na", "4i", 0.3743, 0, 0.6181], ["Cd", "2a", 0, 0, 0], ["Cd", "4i", 0.202, 0, 0.8126], ["O", "4i", 0.2228, 0, 0.2937], ["O", "4i", 0.4091, 0, 0.1155]]}}, "values": {"formation_energy_eV_per_atom": -1.29, "energy_above_hull_meV_per_atom": 22, "cohesive_energy_eV_per_atom": 3.15, "band_gap_eV": 0.39, "gap_is_direct": false, "least_direct_gap_eV": 0.46, "density_g_per_cm3": 5.7, "volume_Å3_per_atom": 14.47, "magnetic_order": "none", "dimensions_of_bonding": 3, "is_polar": false, "nearest_neighbours_Å": {"Cd–O": 2.24, "Na–O": 2.26}, "neighbours": {"Na": "4 O (1 at 2.26 and 3 at 2.30 Å) [NaO₄, with angles of 92, 97, 102 and 153°]", "Cd1": "6 O (2 at 2.38 and 4 at 2.39 Å) [CdO₆ octahedron]", "Cd2": "5 O (2 at 2.24, 2 at 2.33 and 1 at 2.34 Å) [CdO₅ square pyramid]", "O1": "3 Cd (2 at 2.24 and 1 at 2.38 Å) and 3 Na at 2.30 Å", "O2": "1 Na at 2.26 Å and 5 Cd (2 at 2.33, 1 at 2.34 and 2 at 2.39 Å)"}, "shortest_distances_of_other_pairs_Å": {"Na–Na": 2.91, "Na–Cd": 3.11, "Cd–Cd": 3.18}, "lowest_mixture_of_other_formulas": [{"formula": "Na2Cd2O3", "space_group": "I4_1md", "share_of_atoms": 0.778, "formation_energy_eV_per_atom": -1.328, "structure_is_from": "our own calculations"}, {"formula": "CdO", "space_group": "Fm-3m", "share_of_atoms": 0.222, "formation_energy_eV_per_atom": -1.257, "structure_is_from": "the Materials Project"}], "energy_above_that_mixture_meV_per_atom": 22}, "notes_on_the_results": {"notes": ["With a gap as narrow as this crystal's, r²SCAN can put the wrong valley lowest, as it does in Ge.", "Through its 4 O, Na shares edges with 2 Na and 3 Cd, and corners with 2 Na (Na–O–Na 92°) and 8 Cd. Through its 6 O, Cd1 shares edges with 4 Na and 8 Cd, and corners with 2 Na and 4 Cd (Cd–O–Cd 173°). Through its 5 O, Cd2 shares edges with 1 Na and 7 Cd, and corners with 7 Na and 2 Cd (Cd–O–Cd 173°).", "The relaxed crystal is itself among the listed phases, one from Alexandria.", "No moments survive from a start with parallel spins.", "The band gap is indirect, from the zone-boundary point k = (1, 0, 0) to Γ. The least direct gap lies at Γ. Here k is in the reciprocal axes of the conventional cell."]}, "run_times": {"relaxation_and_ground_state": ["The learned potential PET-MAD, first guess at the structure, which DFT may not use (9 atoms): 8 s on 4 vCPUs (Intel Xeon).", "r²SCAN single point, 5 runs (9 atoms): from 5 s (108 k-points, light settings) to 17 s (384 k-points) on 4 vCPUs (Intel Xeon), summing to 54 s.", "r²SCAN relaxation (9 atoms, 144 k-points, 4 steps): 3 s on 16 vCPUs (AMD EPYC).", "r²SCAN single point with band energies (9 atoms, 200 k-points, bands at 271 k-points): 11 s on 16 vCPUs (Intel Xeon).", "r²SCAN single point with band energies, 2 runs (9 atoms, 200 k-points): 11 s (bands at 20 k-points) and 11 s (bands at 10 k-points) on 4 vCPUs (Intel Xeon).", "Together these used 9.3 vCPU-minutes."]}}